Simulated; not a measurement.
{"formula": "V2RuRh", "space_group": "Amm2", "property": "plasma frequency and Fermi velocity", "method": {"name": "r²SCAN", "program": "The DFT code and BoltzTraP2 26.3.1", "known_error": "In our tests on 28 metals, its plasma frequencies missed the measured ones by 13% in the median and were mostly too high, most of all in the magnets Fe and FeSn, at 1.7 and 2.6 times the measured."}, "notes": ["BoltzTraP2 interpolated the bands from 324 irreducible k-points. The sums over the Fermi surface are at 300 K, without spin–orbit coupling. The plasma frequency is Drude's, unscreened. All electrons are taken to have one mean free path λ, which isn't calculated. Correlations that make electrons heavier are left out.", "These are the figures of the magnetic order that is given, and can change much with that order.", "The remaining notes are on the crystal's structure and ground state.", "r²SCAN can give a metal moments that are too large, or that the real one lacks, and can choose the wrong order."], "structure": {"cell": {"a": 4.078, "b": 6.711, "c": 7.872}, "sites": [["V", "2a", 0, 0, 0], ["V", "2a", 0, 0, 0.4404], ["V", "2b", 0.5, 0, 0.1951], ["V", "2b", 0.5, 0, 0.758], ["Ru", "4d", 0, 0.2228, 0.7236], ["Rh", "4e", 0.5, 0.2176, 0.4756]], "relaxed_in": "r²SCAN", "starting_structure": "a calculated one from the Open Quantum Materials Database"}, "values": {"plasma_frequency_eV": 3.41, "rms_fermi_velocity_1e5_m_per_s": 3.17, "resistivity_times_mean_free_path_1e-16_ohm_m2": 14.2, "lowest_plasma_frequency_eV": 2.87, "highest_plasma_frequency_eV": 4.14, "resistivity_times_mean_free_path_along_best_axis_1e-16_ohm_m2": 9.62, "resistivity_times_mean_free_path_along_worst_axis_1e-16_ohm_m2": 19.1, "spin_polarisation_of_current_percent": 1}, "ground_state": {"method": "r²SCAN", "program": "dft", "energy_above_hull_meV_per_atom": 22, "magnetic_order": "ferrimagnetic"}, "notes_on_the_results": {"notes": ["The plasma frequency is 4.14 eV along a, 3.08 along c and 2.87 along b, with a root mean square of 3.41.", "The resistivity times λ is 9.62 × 10⁻¹⁶ Ω m² along a, 18.4 along c and 19.1 along b, with a harmonic mean of 14.2.", "The mean plasma frequency is 2.43 eV for the majority spin and 2.40 eV for the minority spin, which add in squares. In these sums the two spins have 0.30 and 0.29 states per eV and atom, with root-mean-square velocities of 3.17 and 3.17 × 10⁵ m/s. With one relaxation time, the current's spin polarisation is 1%, in favour of the majority spin."]}, "run_times": {"this_property": ["r²SCAN single point with band energies, 3 runs (8 atoms, 768 k-points, spin-polarised): from 26 s (bands at 128 k-points) to 37 s (bands at 324 k-points) on 16 vCPUs (AMD EPYC), summing to 98 s.", "BoltzTraP2, band interpolation and Boltzmann transport, 2 runs (8 atoms): 6 s (14 bands, 128 irreducible k-points) and 6 s (15 bands, 324 irreducible k-points) on 4 vCPUs (AMD EPYC).", "Together these used 27 vCPU-minutes."]}}